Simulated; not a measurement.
{"fragment": "Rh(EtCp)(CO)2", "formula": "RhC9H9O2", "covered_by": "O*, 12 in the cell, or 7.6 a nm²", "abbreviations": {"EtCp": "ethylcyclopentadienyl, C7H9"}, "face": "Rh(111)", "about": "Part of a network of reactions for the thermal atomic layer deposition of Rh on itself. The slab was cut from the crystal at rev-vdW-DF2's lattice (a = 3.811 Å), and is 6.6 Å thick, with its lowest 50% of atoms held. In rev-vdW-DF2's tests of this slab with Cl, CO and an adatom, a finer k-mesh than the energies' moved an energy of adsorption by up to 0.01 eV (0.6%), a wider cell (where the site was the same) by 0.04 eV (2.1%), and more held layers by 0.06 eV (3.0%), where the percentages are of those energies' mean size. The clean slab has no moment in rev-vdW-DF2, but r²SCAN+rVV10 has a magnetic state that is 3 meV an atom lower, which isn't used.", "method": "Plane-wave PAW DFT in our DFT code. rev-vdW-DF2 made the structures and vibrations, from starts that learned potentials proposed, and r²SCAN+rVV10, optB88-vdW and RPBE are single points on those structures. optB88-vdW is close kin to rev-vdW-DF2, so their agreement shows little. RPBE has no dispersion, so it binds large fragments too weakly, to the slab and to each other. A star marks what is adsorbed. Energies are electronic, with no zero-point energy unless they say so. PET-MAD ran with D3 dispersion. The slab is Rh100, with its lowest 50 atoms held, in a cell of 1.57 nm² by 27.5 Å, with a dipole correction. Its k-mesh is 2×2 shifted for structures and 3×3 for energies, which are extrapolated from a Gaussian smearing of 0.2 eV. Each energy had a search for lower electronic states. rev-vdW-DF2's also tested for a magnet, and the other methods have spin only where it found one. In a bond or a structure the slab's atoms are marked (s) and the layer's (l), and z is from the slab's highest atom under the layer alone. Atoms count as bonded within 1.22 times the sum of their covalent radii plus 0.1 Å, and hollows of different stacking aren't told apart. Wavenumbers are with the slab held still, so by the reduced mass the stretch of a bond to one of its atoms is too low, by up to about half where that atom is much the lighter. The layer is held still too, so the stretch of a heavy atom's bond to one of its light atoms can be several times too low. The layer's copies are spectators, and whatever the equation names is added to them. Every structure has that same count, which stay whole on the slab but are arranged anew, and its energy is taken against the layer alone, as its own search arranged it, which needn't be the lowest way. What is added can squeeze the spectators into the rest of a small cell, which can cost more than on a wide face at this coverage. Only a metal atom that is added, bare or in a complex, may bond to spectators, and not if one of its ligands is their like. Any other bond to one counts as another species, and so as another step. Whether such a layer would form, or last at a process's temperature, isn't tested here.", "the_layer_alone_in_rev-vdW-DF2": {"copies_by_their_bonds": {"O to 3 Rh": 12}}, "known_errors": ["Against 9 binding energies of H, O and small molecules on Ru, Rh and Ir, derived from measurements, the mean absolute error was 0.33 eV (29% of the mean size) in rev-vdW-DF2, 0.49 (43%) in r²SCAN+rVV10, 0.33 (29%) in optB88-vdW and 0.29 (25%) in RPBE. In rev-vdW-DF2, all of them were too strong. RPBE's error is mostly that of NH₃ and two alkanes, which it binds too weakly or not at all. In rev-vdW-DF2, 7 differences between them of over 0.2 eV (0.61 on average) were 25% off, and 100% had the right sign. So rev-vdW-DF2 missed our pass mark (0.2 eV and 25%, with differences under 50% off and 85% right in sign). Trends between faces are barely tested. No measured case had a halogen, a precursor or a large ligand, or was on Mo or a compound.", "In all 26 whole reactions that were checked against tabulated enthalpies (of metal halides, carbonyls and RuO₄), all four methods put the way from the gaseous precursor to the film too far uphill, by a mean 1.6 to 1.9 eV a molecule (47% to 57% of the mean size). Their spread doesn't show this error, and how it's shared among the steps is unknown.", "That check is of clean faces. Among spectators only two values were checked, water's binding among O on Ru and CO's barrier to burning among O on Rh (with 0.44 of a layer, against the measured 0.5), and the mean absolute error was 0.18 eV (20% of the mean size) in rev-vdW-DF2, 0.33 (37%) in r²SCAN+rVV10, 0.18 (21%) in optB88-vdW and 0.27 (30%) in RPBE. These are too few for a pass.", "A lower arrangement may exist. A fragment that is no step's reactant has seldom had such a start.", "Of 161 random states and tops on covered faces, a search twice as long from another seed found one lower by over 0.1 eV for 29 (18%), by 1.12 eV at most, and only a higher one for 25. It found one for 1 of the 2 that had none.", "In 14 random cases with no spin in the narrower cells, VASP's r²SCAN+rVV10 gave the saddles' heights over their two ends within 0.008 eV of this program's on average (1.0% of their mean size), and 0.04 eV at worst."], "search": "The learned potential PET-MAD relaxed 56 starts, and then 32 changes to the lowest. The starts brought the free molecule down onto the layer or into a hole in it, or took its poses from the clean face, so a lower form may lie behind a barrier. Another learned potential relaxed the lowest again. DFT relaxed 6 of the proposed structures.", "reaction": "Rh(EtCp)(CO)2(g) → Rh(EtCp)(CO)2*", "its_energy_eV": {"covered": {"rev-vdW-DF2": -2.47, "r²SCAN+rVV10": -3.03, "optB88-vdW": -2.52, "RPBE": -0.31, "range": "2.72 eV, 131% of their mean size (0.56 eV without RPBE)", "signs": "agree"}, "clean": {"rev-vdW-DF2": -3.37, "r²SCAN+rVV10": -3.89, "optB88-vdW": -3.41, "RPBE": -1.35}}, "rise_from_the_clean_face_eV": {"rev-vdW-DF2": 0.91, "r²SCAN+rVV10": 0.87, "optB88-vdW": 0.89, "RPBE": 1.04, "range": "0.17 eV, 18% of their mean size (0.04 eV without RPBE)", "signs": "agree"}, "entrance": "PET-MAD pressed the molecule through the layer onto the slab and lifted it off in several ways, and DFT relaxed only the highest point of the lowest one or two, with the height of its centre held and springs that keep its bonds from stretching far, which can raise it. A point whose layer then moved by over 0.8 Å is passed over, so the easiest way in may be lower. It lay 2.8 Å from the slab, and at -0.73 eV against the free molecule in rev-vdW-DF2. So no clear barrier over the gas was seen, but the potential may hide one further in.", "in_rev-vdW-DF2": {"bonded": "Rh to 3 Rh; C to 1 Rh (×2)", "bonded_on_the_clean_face": "Rh to 3 Rh; C to 1 Rh (×2)", "bonds_to_the_slab_Å": {"Rh1–Rh(s)": [2.62, 2.73, 2.73], "C18–Rh(s)": [1.96], "C20–Rh(s)": [1.96]}, "own_bonds_Å": {"C2–C6": 1.54, "Rh1–C9": 2.28, "C6–C9": 1.49, "Rh1–C10": 2.25, "C9–C10": 1.44, "Rh1–C12": 2.28, "C10–C12": 1.43, "Rh1–C14": 2.28, "C12–C14": 1.43, "Rh1–C16": 2.25, "C9–C16": 1.44, "C14–C16": 1.43, "Rh1–C18": 2.08, "C18–O19": 1.17, "Rh1–C20": 2.08, "C20–O21": 1.17}, "bader_charge_e": 0.26, "bader_charges_e": {"Rh1": 0.44, "C2": 0.04, "C6": 0.07, "C9": -0.05, "C10": -0.08, "C12": -0.07, "C14": -0.07, "C16": -0.08, "C18": 0.86, "O19": -1.07, "C20": 0.86, "O21": -1.07}, "work_function_eV": {"the_layer_alone": 6.37, "with_it": 5.14}, "wavenumbers_cm-1": "33 44 57 66 77 79 108 123 125 159 212 216 245 259 283 307 341 357 376 395 406 442 449 494 543 596 641 773 804 808 858 882 898 913 961 1007 1025 1032 1035 1046 1198 1215 1253 1303 1334 1343 1365 1379 1441 1448 1451 1469 1834 1851 2947 2970 3002 3024 3025 3130 3133 3151 3162", "to_the_nearest_spectators_Å": ["H13–O(l) 2.51", "O21–O(l) 2.74", "O19–O(l) 2.74"], "structure_Å": "Rh1 0.00 0.00 2.11; C2 0.61 -0.38 6.78; H3 1.37 -0.81 7.44; H4 -0.35 -0.86 7.00; H5 0.52 0.69 7.02; C6 1.00 -0.58 5.30; H7 1.11 -1.66 5.09; H8 1.98 -0.12 5.11; C9 -0.02 0.00 4.39; C10 -0.07 1.35 3.90; H11 0.70 2.11 4.06; C12 -1.29 1.55 3.18; H13 -1.61 2.48 2.71; C14 -1.99 0.31 3.17; H15 -2.96 0.12 2.70; C16 -1.20 -0.64 3.90; H17 -1.46 -1.69 4.05; C18 0.66 -1.97 1.95; O19 1.04 -2.70 2.78; C20 2.03 0.44 1.95; O21 2.85 0.50 2.80; Rh(s) 0.32 -1.74 0.03; Rh(s) -1.00 0.59 -0.23; Rh(s) 1.67 0.61 0.04; O(l) -3.55 2.06 1.17; O(l) 4.35 2.07 1.13; O(l) 0.39 -4.79 1.13"}, "doubts": ["Some of these results are doubtful; see the notes after them."], "notes_on_the_results": {"doubts": ["On PET-MAD 13 of 112 starts of Rh(EtCp)(CO)2* on the clean face broke up, so it may split as it lands. Its state is only the lowest that stayed whole."]}, "run_times": ["a search for a fragment's layers with the learned potential PET-MAD (133 atoms): 1,316 s on 16 vCPUs (AMD EPYC).", "anneals by molecular dynamics, and relaxations with a learned potential, and not DFT (112 atoms): 91 s on one shared H100.", "relaxations with a learned potential, and not DFT, 2 runs (112 to 133 atoms): 1 to 2 s each on one shared H100.", "rev-vdW-DF2 relaxation of a slab in our DFT code, 11 runs (112 to 133 atoms): 83 to 5,275 s each on 16 vCPUs (AMD EPYC, Intel Xeon).", "rev-vdW-DF2 single point on a slab in our DFT code, with a search for lower electronic states, 4 runs (112 to 133 atoms): 72 to 2,812 s each on 16 vCPUs (AMD EPYC, Intel Xeon).", "a search for a fragment's poses with the learned potential PET-MAD (121 atoms): 2,122 s on 16 vCPUs (AMD EPYC).", "a search for a fragment's poses among spectators with the learned potential PET-MAD (133 atoms): 2,331 s on 16 vCPUs (Intel Xeon).", "r²SCAN+rVV10 single point on a slab in our DFT code, with a search for lower electronic states, 3 runs (112 to 133 atoms): 408 to 538 s each on 16 vCPUs (AMD EPYC).", "optB88-vdW single point on a slab in our DFT code, with a search for lower electronic states, 3 runs (112 to 133 atoms): 104 to 226 s each on 16 vCPUs (AMD EPYC, Intel Xeon).", "RPBE single point on a slab in our DFT code, with a search for lower electronic states, 3 runs (112 to 133 atoms): 100 to 297 s each on 16 vCPUs (AMD EPYC, Intel Xeon).", "a run of our DFT code that needed more memory (133 atoms): 1,215 s on 16 vCPUs (AMD EPYC).", "rev-vdW-DF2 single point on a slab in our DFT code, with a search for lower electronic states (133 atoms): 563 s on 32 vCPUs (AMD EPYC).", "rev-vdW-DF2 force constants of an adsorbate by finite differences in our DFT code, 4 runs (133 atoms): 1,331 to 2,533 s each on 16 vCPUs (AMD EPYC, Intel Xeon).", "rev-vdW-DF2 relaxation with a molecule's height held in our DFT code, with the learned potential PET-MAD choosing the steps, 2 runs (133 atoms): 562 to 1,380 s each on 16 vCPUs (AMD EPYC, Intel Xeon)."]}